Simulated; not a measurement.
{"formula": "MgFe6Sn6", "space_group": "P6/mmm", "property": "magnetic ground state among collinear orders", "method": {"name": "r²SCAN", "program": "dft", "known_error": "On metals of V to Ni other than oxides and halides in our tests, it told rightly whether a magnet has a net moment or is an antiferromagnet in 82 of 96, made strong magnets' net moments 14% too large on average, and gave moments to 13 of 22 that have no magnetic order. Its competing phases and elements may have used any of our builds. Put on one zero, their energies agreed within 0.13 meV per atom in nine of ten, but about one magnetic run in fifty ended in another state."}, "notes": ["The moments are spins alone, and a site's is that within a sphere whose radius is about 0.4 of its atom's shortest bond.", "The values with spin–orbit coupling rest on a further run, with no atom moved and the spins started along c. All the others leave it out.", "r²SCAN puts the magnetic metals Cr, Fe and Co too low in energy beside many of their compounds, so one that has been made can seem unstable, most of all where that element is among its competing phases. r²SCAN puts grey tin, the reference for Sn, about 0.1 eV per atom too far below white tin, the metal (against the real difference in Mehl et al., arXiv:2010.07168). So a metal's formation energy can be about 0.1 eV too high for each Sn atom, as our fit to measured intermetallics also finds, with a wide scatter. That changes its energy above the hull only where elemental Sn is a competing phase.", "Plain r²SCAN's moments in the antiferromagnetic metals that we tested were about right where the measured ones are large, but 1 to 2 μB too high where those are about 2 μB or less. Plain r²SCAN also gives moments, small or large, to many metals that have no magnetic order."], "caution": "Some of these results are doubtful; see the notes after them.", "structure": {"cell": {"a": 5.376, "c": 8.922}, "sites": [["Mg", "1a", 0, 0, 0], ["Fe", "6i", 0.5, 0, 0.2469], ["Sn", "2c", "1/3", "2/3", 0], ["Sn", "2d", "1/3", "2/3", 0.5], ["Sn", "2e", 0, 0, 0.3307]], "relaxed_in": "r²SCAN", "starting_structure": "a guess, made by putting other elements into another crystal's structure, and relaxing or resizing it with learned potentials"}, "values": {"magnetic_order": "antiferromagnetic", "kind_of_order_is_decided_in_this_method": true, "net_moment_μB_per_formula_unit": 0.0, "site_moments_μB": {"Fe": [2.69, -2.69]}, "with_spin_orbit": {"sizes_of_spin_moments_μB": {"Fe": 2.7}}, "without_it_on_the_same_k_points": {"sizes_of_spin_moments_μB": {"Fe": 2.7}}, "list_of_orders": [{"order": "the ground state's order (spins opposed in none of the Fe–Fe pairs at 2.68 Å, all at 4.46 Å and all at 4.54 Å)", "energy_meV_per_magnetic_atom": -24}, {"order": "spins opposed in none of the Fe–Fe pairs at 2.68 Å, all at 4.46 Å and none at 4.54 Å", "energy_meV_per_magnetic_atom": -1.3}, {"order": "parallel spins", "energy_meV_per_magnetic_atom": 0}, {"order": "spins opposed in none of the Fe–Fe pairs at 2.68 Å, none at 4.46 Å and all at 4.54 Å", "energy_meV_per_magnetic_atom": 5.7}]}, "ground_state": {"method": "r²SCAN", "program": "dft", "energy_above_hull_meV_per_atom": 97}, "notes_on_the_results": {"notes": ["By their coarse meshes of k-points, the list's energies can be several meV off.", "Spins are parallel out to 2.69 Å, and opposed in all of the Fe–Fe pairs at 4.41 Å and in all at 4.52 Å. The spins form alternating (001) layers, 4.5 Å apart.", "This is the lowest state found from 14 collinear starts. The list's distances and energies, per Fe, are from rougher runs with fewer k-points, on the structure relaxed from parallel spins. With the two compared states relaxed and with the full k-points, this state lies 29 meV per Fe below parallel spins. The list leaves out further states, from +113 up."]}}